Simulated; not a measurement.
{"formula": "Mg2SnGeP4", "space_group": "I-4", "property": "point defect", "of": {"defect": "Li on Mg's site", "site": ["Mg", "2c", 0, 0.5, 0.25]}, "method": {"name": "HSE06 supercell at one k-point, with the atoms held where r²SCAN left them after a search in PBEsol, and corrected for its size", "program": "VASP 6.6.1, with our DFT code for the band gap and the permittivities, and pydefect 0.10.1 for the correction", "known_error": "Only two deep acceptors' levels were checked, which were 0.06 and 0.13 eV deeper than measured."}, "notes": ["VASP then ran HSE06 on four of the defect's structures and on the perfect cell, with the atoms held. Those are the states that were stable in r²SCAN or might become so, and the hybrid hasn't tested any other charge. The valence-band top is the perfect cell's highest level, moved by r²SCAN's step from its k-point to the true top, and the gap of 2.3 eV is HSE06's by our DFT code. These values leave out spin–orbit coupling, which hardly changes the ground state's gap.", "Only the nearest neighbours are listed, so longer bonds may be left out.", "The remaining notes are on the crystal's structure and ground state.", "The gap in r²SCAN is typically 20 to 30% too narrow, by our tests."], "caution": "Some of these results are doubtful; see the notes after them.", "structure": {"cell": {"a": 5.827, "c": 11.085}, "sites": [["Mg", "2a", 0, 0, 0], ["Mg", "2c", 0, 0.5, 0.25], ["Sn", "2b", 0, 0, 0.5], ["Ge", "2d", 0, 0.5, 0.75], ["P", "8g", 0.2329, 0.2652, 0.6309]], "relaxed_in": "r²SCAN", "starting_structure": "a calculated one from the Open Quantum Materials Database"}, "values": {"host_band_gap_eV": 2.27, "stable_charges": [0, -1], "transition_levels": [{"charges": "0/-1", "above_valence_band_eV": null, "below_conduction_band_eV": null}]}, "ground_state": {"method": "r²SCAN", "program": "our DFT code", "energy_above_hull_meV_per_atom": 7, "magnetic_order": "none"}, "notes_on_the_results": {"notes": ["Charges from +3 to −1 were calculated, in a supercell of 48 atoms whose images lie 10.8 Å apart. There, at one mean-value k-point, away from Γ, VASP relaxed 16 defect structures with PBEsol, and then, with r²SCAN, the best at each charge that the defect held. A relaxation stops, often at its first step in the second functional, once it is predicted to gain under 4 meV more in the first or 8 meV in the second, and that gain is counted. One that runs out of steps may have up to 50 meV left. The size correction (after Kumagai and Oba) uses a static permittivity of 10.5 to 11.1 by axis. Of two sites it is on the one that is lowest at a charge of −1, by 0.04 eV in PBEsol. Its other charges were started only there, and on another site its levels may differ.", "A carrier is widely spread in the hybrid. In so small a cell its exchange with itself and the size correction then make its level too deep, so that isn't settled. In our tests such acceptors came out 0.15 to 0.35 eV deeper than measured.", "As the Fermi level rises through the gap, the defect's charge goes from 0 to −1. (0/−1) isn't settled, and came out 0.27 eV above the valence-band top and 2.00 eV below the conduction-band bottom. No positive state was found to be stable in the gap (though the crossing (+1/0) lies only 0.46 eV inside the valence band).", "Counting from the valence-band top, the study from r²SCAN's energies, in the same gap, has (0/−1) at 0.10 eV.", "At a charge of −1, it has 4 P at 2.48 Å, where Mg had 4 P at 2.56 Å. At a charge of 0, with one unpaired electron and 53% of the atoms' spin on two P, it has 4 P at 2.45 to 2.62 Å, where Mg had 4 P at 2.56 Å.", "At a charge of 0 a carrier has a wide orbital, which in so small a cell gains up to 0.12 eV too much by exchange with itself, so it may be bound that much less."]}, "run_times": {"this_property": ["Our DFT code, r²SCAN single point (8 atoms, 4×4×4 k-mesh): 5 s on 4 vCPUs (Intel Xeon 6975P-C).", "Our DFT code, HSE06 single point with band energies (8 atoms, 4×4×4 k-mesh, bands at 2 k-points): 51 s on 16 vCPUs (AMD EPYC).", "Our DFT code, r²SCAN single point with band energies (8 atoms, 5×5×5 k-mesh, bands at 4 k-points): 8 s on 4 vCPUs (AMD EPYC).", "Our DFT code, r²SCAN DFPT Γ-point phonons, permittivity and Born charges with their ground state (8 atoms, 75 k-points, 7×7×7 k-mesh for the density and further k-points of its own for the field's response): 69 s on 4 vCPUs (AMD EPYC 9R45).", "pydefect, finite-size charge corrections, 21 runs: 2 to 4 s each on 4 vCPUs, summing to 49 s.", "Its runs, timed or not, include those on the perfect crystal, and the semilocal search for the defect's structures."]}}